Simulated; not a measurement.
{"formula": "KAuS5", "space_group": "Ibam", "property": "refractive index and optical absorption", "method": {"name": "r²SCAN by independent particles, moved to HSE06's gap, without excitons, local fields, phonons or spin–orbit coupling", "program": "dft", "known_error": "In our tests on 54 crystals with direct gaps over 1.2 eV, it missed the refractive index measured below the gap by 3% on average, while Abbe numbers were about a quarter too high, and absorption near the edge was often only half the measured."}, "notes": ["Local fields, which are strong in a molecule or a molecular ion, would lower the index most along its bonds, and can halve the birefringence. If p, d or f levels of Au form a band edge, spin–orbit coupling mixes them, which can brighten a weak or forbidden transition, though not one that parity forbids, and can shrink the spread between polarisations.", "The onsets share the error of HSE06's gap. In our tests on 150 semiconductors to which it gave 1 to 4 eV, HSE06 missed the measured gap by 0.3 eV on average, and was up to about 1 eV too narrow in ionic ones.", "Coordinates of k are in the reciprocal axes of the conventional cell.", "The remaining notes are on the crystal's structure and ground state.", "The gap in r²SCAN is typically 20 to 30% too narrow, by our tests."], "caution": "Some of these results are doubtful; see the notes after them.", "structure": {"cell": {"a": 8.463, "b": 10.869, "c": 15.601}, "sites": [["K", "4a", 0, 0, 0.25], ["K", "4d", 0.5, 0, 0], ["Au", "8g", 0, 0.3633, 0.25], ["S", "8j", 0.0669, 0.161, 0], ["S", "16k", 0.2006, 0.3608, 0.1493], ["S", "16k", 0.2086, 0.1795, 0.1072]], "relaxed_in": "r²SCAN", "starting_structure": "a measured one from the Crystallography Open Database"}, "values": {"refractive_index_at_long_wavelengths": 2.29, "electronic_permittivity": 5.24, "refractive_index_at_589_nm": 2.45, "refractive_index_at_589_nm_by_polarisation": {"along a": 2.2, "along b": 2.45, "along c": 2.69}, "birefringence_at_long_wavelengths": 0.366, "birefringence_at_589_nm": 0.49, "abbe_number": null, "onset_of_direct_absorption_at_1_per_μm_eV": 2.77, "onset_above_band_gap_eV": 0.15, "onset_of_direct_absorption_at_10_per_μm_eV": 3.16, "direct_absorption_at_589_nm_per_μm": 0, "efficiency_of_an_ideal_solar_cell_0.5_μm_thick_by_direct_absorption_percent": 7.2}, "ground_state": {"method": "r²SCAN", "program": "dft", "energy_above_hull_meV_per_atom": 0, "magnetic_order": "none"}, "notes_on_the_results": {"notes": ["Every transition is moved up by 0.71 eV, which makes the least direct gap 2.72 eV, as in HSE06. The band gap in HSE06 is 2.62 eV, and without phonons nothing is absorbed between the two.", "The transition across r²SCAN's least direct gap, at the zone-boundary point k = (0, 0, 1), is weak: its Kane energy 2|p|²/m is 0.02 eV, as a mean over polarisations (0.00 along a, 0.05 along b and 0.00 along c). The first transition at that point whose mean Kane energy is 1 eV or more lies 0.91 eV higher.", "Some polarisation reaches 1 per μm at 2.75 eV, and at 3.04 eV all of them do, a spread of 0.28 eV. By axis, it is first reached at 3.04 eV along a, 2.84 eV along b and 2.75 eV along c.", "Up to 10 eV, the mean ε₂, smoothed, has peaks of 4.3 at 4.1 eV, 5.7 at 5.9 eV and 5.3 at 8.9 eV.", "The mean index rises by 0.1774 from 656 to 486 nm, for an Abbe number of 8.2, which doesn't count, since the crystal absorbs at or near those wavelengths.", "Sunlight (AM1.5G) offers 4.8 mA/cm² above the band gap of 2.62 eV, of which a film 500 nm thick on a mirror, with no reflection at its front, absorbs 3.4 by direct transitions. With only the radiative loss of a perfect absorber with that gap, a film's efficiency would be 7.2%.", "Spin–orbit coupling, which is left out, narrows the least direct gap by 0.06 eV, and may move the onsets by as much."]}, "run_times": {"this_property": ["HSE06 single point with band energies (28 atoms, 16 k-points, bands at 3 k-points): 37 s on 32 vCPUs (AMD EPYC).", "r²SCAN single point with independent-particle optics, 2 runs (28 atoms, 32 k-points): 57 s (1 k-point for the optics, 49 empty bands) and 22 min (130 empty bands) on 4 vCPUs (AMD EPYC).", "Together these used 1.8 vCPU-hours."]}}